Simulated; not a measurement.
{"film": "amorphous In–Ga–Zn oxide (In:Ga:Zn = 1:2:1)", "defect": "one added Cl", "series": "Added Cl atoms in amorphous In–Ga–Zn oxide (In:Ga:Zn = 1:2:1), from site to site", "method": "Plane-wave PAW DFT in our DFT code, at the one k-point (¼, ¼, ¼) and at the film's own fixed lattice. r²SCAN found the structures, with the middle of a smooth cutoff at 330 eV in the searches and then at 540 eV. HSE06, DD-PBE0 and HISS are single points at those structures, at 510 eV. DD-PBE0 has 1/ε∞ = 0.287 of exact exchange, by the film's calculated ε∞, and HISS is a double range-separated hybrid. An even number of electrons was relaxed without spin, and then tested for a lower magnetic state in r²SCAN, but not in the hybrids. \"HSE06, relaxed\" is no single point, but has each structure converged again in HSE06. At each charge DFT relaxed starting structures about the site. Where a first round of those gave a form of the wanted sort, with an even number of electrons, a learned potential proposed more. The lowest form of that sort was taken, which needn't be the lowest in the cell. Where hops were searched, it then settled, step by step, into any lower minimum that it reaches with its charge kept, either over less than 0.2 eV or, if that minimum is no hop away, by a way no higher than its lowest hop. The film wasn't annealed about it. Only the ion Cl⁻ was searched, between the film's atoms or in the place of an O that it pushes out. The first starts lay within about 3.5 Å of the chosen O, and were followed wherever they relaxed to. A formation energy has the Fermi level at the same method's conduction edge, counts Cl from ½Cl₂ at rest, and has Kumagai and Oba's correction for a charge's images. The edges are from a 2×2×2 mesh through Γ. Electrons that spread over more than a quarter of the atoms are the band's, and give no value. Atoms' charges and spins, lengths and harmonic wavenumbers are r²SCAN's, the last with all but the defect's own atoms held. A free energy adds the ideal gases, those atoms' modes and an O₂'s spin states, less the chosen O's three modes for each O of the film that those atoms include or replace, and no other change in the film's vibrations or edges. To see whether the glass itself had relaxed, each of r²SCAN's forms was undone and relaxed, which can miss a gain. A form one hop away wasn't, and may include one. It's the end of a hop that was recorded, and others may end lower. In, Ga and Zn count as bonded to O, F or N within 2.65, 2.35 and 2.5 Å, and to Cl within 0.35 more. Two anions are bonded within 2.1 Å, or 2.3 with Cl. A metal's count of O leaves out an added O₂. Its bond to O is broken or made if it passes that length by 0.15 Å on both sides. Coordinates are in Å from the middle of the defect's anions, or from the O that has most of a lone hole, as are a form's distances to the chosen site and to other forms. The film's change leaves out any atom that is added or taken out, with its bonds.", "film's_making": "The film is modelled by 8 cubic, periodic and stoichiometric cells of 171 atoms, with no surface and no hydrogen of their own. A learned potential cooled each from a melt, at 10 K/ps from 1,900 to 700 K, at no pressure. r²SCAN relaxed the cells to zero pressure, though a cube keeps a shear stress of about 1 GPa, and aged them: it put a vacancy (neutral, and +2) or a proton at each O, or a hydride beside each metal atom, relaxed, undid that and relaxed again, and kept any form that was over 0.04 eV lower with no O–O or metal–metal bond. A wider search can still find lower ones. A sputtered or ALD film isn't made so, and its structure may differ.", "known_errors": "At 30 sites of ten such defects in three compositions, r²SCAN's search was repeated with up to twice the starts and other random shakes. Of their 55 forms, 51 kept their energy within 0.05 eV. The other four differed by 0.3 to 0.5 eV (20 to 35% of r²SCAN's mean gap), two each way, so a search can miss a lower form. In cells four times as large, relaxed again in r²SCAN at the lower cutoff and with no new search, 55 formation energies moved by 0.13 eV, and 39 levels by 0.12 (root mean squares; both about 9% of that gap). Those of charged added O, of two holes and of two trapped electrons moved by up to 0.5. At the same structures, 16 r²SCAN levels differed in VASP by 0.04 eV, and 47 formation energies by 0.08 (root mean squares; 3 and 6% of that gap).", "lab_check": "No energy or level of this defect in an amorphous film was compared with a measurement, so those and their trends with composition are unchecked. In crystals, the enthalpies of making ZnCl₂, GaCl₃ and InCl₃ from their metals' oxides and Cl₂, with O₂ given off, were compared with measured ones, at 298 K and with r²SCAN's harmonic modes. HSE06's were 0.06 eV off for each Cl (a root mean square; 25% of these small enthalpies), within our bar of 0.2 eV, r²SCAN's 28%, DD-PBE0's 24% and HISS's 9%. HSE06's changes between metals were off by 12% of the measured changes, within our bar of 50%. None has dispersion, which would lower these open crystals, so errors may cancel there. HSE06's gap of amorphous InGaZnO₄ is 21% under measured ones, and DD-PBE0's and HISS's are 8 to 9% over.", "cell": {"atoms": "In18 Ga36 Zn18 O99", "side_Å": 12.83, "film's_density_g/cm³": 5.66}, "site": "cell 3, site 150, an O that was chosen at random, apart from its cell's others", "cell's_gap_eV": {"r²SCAN": 1.67, "HSE06": 2.81, "DD-PBE0": 3.88, "HISS": 3.77, "HSE06, relaxed": 2.84}, "calculated_static_permittivity_in_the_correction": 12.2, "charges": [{"charge": "−1", "starting_structures": "45", "it_is": "a chloride ion", "its_anions": [{"atom": "Cl", "its_metals_(and_how_many_O_each_has)": "Zn at 2.32 Å (3 O), Zn at 2.51 Å (4 O)", "Bader_charge_e": -0.69}], "from_the_chosen_site_Å": 3.23, "film's_change": {"furthest_move": "O by 2.40 Å", "move_over_0.5_Å": "9 O, 2 Ga, 2 Zn and 1 In", "bonds_broken": "2 In–O, 1 Ga–O and 2 Zn–O", "bonds_made": "2 In–O, 7 Ga–O and 2 Zn–O"}, "atoms_within_3.5_Å_xyz": "Cl 0.00 0.00 0.00; Zn -0.88 1.51 -1.53; Zn 1.12 -1.57 -1.60; Ga 2.40 -0.72 1.50; O -0.23 -2.86 -0.75; O -1.75 2.45 -0.03; O 2.24 -2.04 0.10; O 2.89 0.89 0.31; Zn -2.06 -2.24 -0.33; In -2.66 1.05 1.26; O 1.81 0.80 2.53; In 0.36 -3.05 1.21; O -1.58 -2.42 1.65; O -3.26 -0.65 0.20; Ga 2.11 2.24 1.33; O -2.34 0.62 -2.38; O 2.34 -0.25 -2.55; O 1.04 3.30 0.30", "its_own_atoms'_wavenumbers_cm⁻¹": [257, 166, 148], "formation_energy_eV": {"r²SCAN": -1.27, "HSE06": -0.98, "DD-PBE0": -1.42, "HISS": -1.16, "HSE06, relaxed": -1.0}, "of_which_the_images'_correction_in_r²SCAN_eV": 0.11, "to_add_for_a_free_energy_eV": {"against": "1 bar of Cl₂"}}], "notes": ["At charge −1, this is the form into which it settled while its hops were searched, 0.27 eV under the first search's lowest in r²SCAN.", "At charge −1, the film doesn't go back once the defect is undone, but in r²SCAN stays 0.17 eV over where it began."], "note_on_the_runs": "A run of rough relaxations has up to four, with the time of all and the steps of the longest.", "run_times": ["rough r²SCAN relaxations of a search, in our DFT code, 17 runs (171 to 172 atoms): 65 to 959 s each on 4 vCPUs (AMD EPYC, Intel Xeon).", "relaxations with a learned potential, and not DFT (172 atoms): 6 s on one shared H100.", "r²SCAN relaxation and single point, in our DFT code, 4 runs (171 to 172 atoms): 190 to 616 s each on 8 vCPUs (AMD EPYC, AMD EPYC 9755, Intel Xeon).", "single points in HSE06, DD-PBE0, HISS, with the search for lower states, in our DFT code, 2 runs (172 atoms): 41 to 50 s each on one H100.", "HSE06 relaxation and single point, in our DFT code, 2 runs (172 atoms): 22 to 28 s each on one H100.", "r²SCAN force constants by finite differences, in our DFT code, 3 runs (171 to 172 atoms): 285 to 427 s each on 8 vCPUs (AMD EPYC, AMD EPYC 9755, Intel Xeon).", "the molecule Cl₂ in each method, with its modes, in our DFT code (2 atoms): 184 s on 8 vCPUs (Intel Xeon).", "rough r²SCAN relaxations of a search, in our DFT code (171 atoms): 50 s on 8 vCPUs (AMD EPYC).", "r²SCAN relaxation and single point, in our DFT code (171 atoms): 15 s on one H200.", "single points in HSE06, DD-PBE0, HISS, with the search for lower states, in our DFT code (171 atoms): 42 s on one H200.", "HSE06 relaxation and single point, in our DFT code (171 atoms): 29 s on one H200.", "single points in r²SCAN, HSE06, DD-PBE0, HISS, with the search for lower states, in our DFT code (171 atoms): 118 s on one H200.", "single points in HSE06, with the search for lower states, in our DFT code (171 atoms): 37 s on one H200."]}